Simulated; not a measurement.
{"formula": "C8H8O4Zn", "space_group": "P-1", "property": "Seebeck coefficient against doping and temperature", "of": {"carriers": "holes"}, "method": {"name": "Boltzmann equation at a constant relaxation time, on HSE06's bands with spin–orbit coupling, as our own script fitted them to its levels and r²SCAN's", "program": "The DFT code and BoltzTraP2 26.3.1", "known_error": "In our only tests with gaps over 1 eV in r²SCAN, on three oxides and TiCoSb, whose gaps reach 2.2 eV, it fell short of all 14 measured coefficients, typically by a third. Our checks add no k-points between the lines that a note describes, so a value can occasionally be off by several times what they show, above all where many bands cross near an edge, as in a supercell."}, "notes": ["Each mass is that of one parabolic band with as many holes and the same conductivity or Seebeck coefficient.", "While one sign of carrier conducts, the coefficient depends on how the relaxation time changes with energy, and not on its length. The second set of values has scattering in proportion to the density of states, which in doped crystals missed measurements by more, nearly always falling short, and sometimes had the wrong sign.", "The highest power factor is sought among the dopings of 10¹⁷ to 10²¹ per cm³ that give the coefficient the carriers' own sign, and leave the Fermi level within 0.5 eV of the gap.", "Doping only moves the Fermi level in the static crystal's bands, which is crude at 10²¹ per cm³. Phonon drag and polarons are left out, and whether the crystal can be so doped or so heated isn't calculated.", "The remaining notes are on the crystal's structure and ground state.", "The gap in r²SCAN+rVV10 is typically 20 to 30% too narrow, by our tests."], "caution": "Some of these results are doubtful; see the notes after them.", "structure": {"cell": {"a": 4.835, "b": 6.562, "c": 12.778, "alpha": 98.78, "beta": 101, "gamma": 94}, "sites": [["Zn", "2i", 0.2371, 0.3123, 0.4198], ["H", "2i", 0.0391, 0.103, 0.6959], ["H", "2i", 0.0447, 0.8905, 0.8324], ["H", "2i", 0.1097, 0.1598, 0.9972], ["H", "2i", 0.1678, 0.5103, 0.7668], ["H", "2i", 0.1996, 0.5136, 0.9742], ["H", "2i", 0.4127, 0.9384, 0.8785], ["H", "2i", 0.3402, 0.7543, 0.2013], ["H", "2i", 0.5084, 0.5789, 0.8474], ["C", "2i", 0.184, 0.1924, 0.9257], ["C", "2i", 0.2234, 0.0101, 0.8455], ["C", "2i", 0.2341, 0.3887, 0.9132], ["C", "2i", 0.2489, 0.0736, 0.7364], ["C", "2i", 0.3395, 0.4512, 0.8192], ["C", "2i", 0.3469, 0.8969, 0.6665], ["C", "2i", 0.4516, 0.27, 0.7541], ["C", "2i", 0.4895, 0.3348, 0.6489], ["O", "2i", 0.1786, 0.7427, 0.6155], ["O", "2i", 0.2954, 0.2711, 0.567], ["O", "2i", 0.2929, 0.5448, 0.3482], ["O", "2i", 0.3914, 0.0918, 0.3346]], "relaxed_in": "r²SCAN+rVV10", "starting_structure": "a measured one from the Crystallography Open Database"}, "values": {"net_doping_per_cm3": [1e+18, 1e+19, 1e+20, 1e+21], "seebeck_coefficient_microvolt_per_K": {"300 K": [717, 518, 320, 119], "600 K": [748, 549, 350, 143], "900 K": [759, 560, 361, 153]}, "seebeck_coefficient_with_scattering_by_density_of_states_microvolt_per_K": {"300 K": [724, 525, 328, 139], "600 K": [758, 560, 360, 152], "900 K": [764, 565, 366, 156]}, "seebeck_coefficient_by_axis_microvolt_per_K": {"best conducting": {"300 K": [721, 523, 324, 122], "600 K": [748, 550, 351, 142], "900 K": [757, 558, 359, 150]}, "second": {"300 K": [658, 460, 261, 63], "600 K": [736, 538, 340, 159], "900 K": [787, 589, 391, 202]}, "third": {"300 K": [null, null, null, null], "600 K": [null, null, null, null], "900 K": [null, null, null, null]}}, "conductivity_over_relaxation_time_1e18_per_ohm_m_s": {"300 K": [0.0036, 0.036, 0.36, 3.3], "600 K": [0.003, 0.029, 0.29, 2.7], "900 K": [0.0023, 0.023, 0.23, 2.0]}, "conductivity_over_relaxation_time_by_axis_1e18_per_ohm_m_s": {"best conducting": {"300 K": [0.01, 0.1, 1.0, 9.5], "600 K": [0.0084, 0.084, 0.83, 7.6], "900 K": [0.0065, 0.065, 0.65, 5.8]}, "second": {"300 K": [0.00081, 0.008, 0.076, 0.45], "600 K": [0.00047, 0.0047, 0.046, 0.37], "900 K": [0.00039, 0.0039, 0.038, 0.35]}, "third": {"300 K": [null, null, null, null], "600 K": [null, null, null, null], "900 K": [null, null, null, null]}}, "fermi_level_below_the_valence_band_top_eV": {"300 K": [-0.17, -0.11, -0.04, 0.03], "600 K": [-0.37, -0.25, -0.13, 0.01], "900 K": [-0.58, -0.41, -0.23, -0.03]}, "conductivity_mass_in_electron_masses": {"300 K": [7.7, 7.7, 7.8, 8.5], "600 K": [9.5, 9.6, 9.6, 11], "900 K": [12, 12, 12, 14]}, "seebeck_mass_in_electron_masses": {"300 K": [5.6, 5.6, 5.5, 4.5], "600 K": [3.6, 3.6, 3.5, 2.8], "900 K": [2.6, 2.6, 2.6, 2.1]}, "highest_power_factor_over_relaxation_time_1e10_W_per_m_K2_s": {"300 K": 5.7, "600 K": 6.1, "900 K": 5.3}, "doping_at_that_power_factor_per_cm3": {"300 K": 5e+20, "600 K": 6e+20, "900 K": 6e+20}, "seebeck_coefficient_at_that_power_factor_microvolt_per_K": {"300 K": 184, "600 K": 197, "900 K": 200}, "gap_of_these_bands_eV": 5.64}, "ground_state": {"method": "r²SCAN+rVV10", "program": "dft", "energy_above_hull_meV_per_atom": 151, "magnetic_order": "none"}, "notes_on_the_results": {"notes": ["The holes are so heavy that they may hop rather than move in bands, which the calculation assumes.", "The bands are r²SCAN's, corrected by a fit to HSE06's own levels at 37 k-points. Near the edges the fit misses a point that is left out of it by about 2 meV, on average.", "The bands have a gap of 5.64 eV, against a gap of 4.72 eV in r²SCAN with spin–orbit coupling.", "The sums count the calculated bands' states within 1.2 eV of the band edges, with BoltzTraP2's limit on the Fermi function's argument (fd._FD_XMAX) set to 60. For the second set, our script finds the mean squared velocity at each energy in bins of 0.005 meV, on up to eight randomly shifted k-meshes.", "BoltzTraP2 interpolated the bands from 357 k-points that symmetry leaves distinct, and misses further points near the edges by about 1 meV. The crystal's lattice planes lie up to 12.4 Å apart, so each k-point near a band edge was put on a line of 12 across the zone, at right angles to those planes. As a check, the sums were repeated with lines of half as many, and with a Fourier series that is smoother from one line to the next, each time with other random shifts. That changes the given tables of Seebeck coefficients and conductivities by 5% or less, with a coefficient's size taken as at least 86 μV/K and at most 500. Any that it changes by over 5%, or doesn't give, is null, as is an axis's coefficient wherever its conductivity is. So is any mass or power factor that rests on one, or itself changes by over 10%, or whose best doping isn't settled. The values along an axis are null wherever it conducts under 2% as well as the best, since the fit's errors of a few meV can exceed the bands' own dispersion along it.", "The values without an axis are for grains of all orientations side by side. In so low a symmetry the axes are the conductivity's principal ones, which are found anew at each doping and temperature. It can conduct under 5% as well along the second and along the third as it does at best, so the coefficient there is of little use.", "The remaining notes are on the crystal's structure and ground state.", "Its volume ends 7% smaller than in the measured structure from which it began. The calculation leaves out thermal and zero-point expansion."]}, "run_times": {"this_property": ["r²SCAN single point, 2 runs (42 atoms): 10 s (30 k-points) and 18 s (120 k-points) on 16 vCPUs (AMD EPYC).", "r²SCAN single point with band energies, 2 runs (42 atoms, 30 k-points): 13 s (bands at 7 k-points) and 32 s (bands at 132 k-points) on 16 vCPUs (AMD EPYC).", "r²SCAN+SOC single point with band energies, 3 runs (42 atoms, 30 k-points): from 14 s (bands at 7 k-points) to 46 s (bands at 88 k-points) on 16 vCPUs, summing to 1.7 min.", "Gaussian-process model of a hybrid's correction to the bands, 3 runs: 1 to 2 s each on 4 vCPUs (AMD EPYC), summing to 4 s.", "HSE06+SOC single point with band energies, 3 runs (42 atoms, 12 k-points, light settings): from 46 s (bands at 9 k-points) to 2.1 min (bands at 12 k-points) on 32 vCPUs, summing to 4.9 min.", "r²SCAN+SOC single point with band energies, 3 runs (42 atoms, 30 k-points): from 2.3 min to 3.5 min (both of those: bands at 79 k-points) on 16 vCPUs (Intel Xeon), summing to 8.3 min.", "BoltzTraP2, band interpolation and Boltzmann transport, 3 runs (42 atoms, 14 bands): from 18 s (180 irreducible k-points) to 25 s (357 irreducible k-points) on 4 vCPUs (AMD EPYC), summing to 65 s.", "Together these used 5.7 vCPU-hours."]}}